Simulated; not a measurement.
{"formula": "BaSrSi4O4N4", "space_group": "P1", "property": "large polarons", "method": {"name": "r²SCAN, by Fröhlich's model and Feynman's solution of it, from the band masses, the Born charges and the vibrations at Γ", "program": "dft", "known_error": "In our tests on six simple semiconductors and halides, the electrons' coupling lay within 20% of the value that follows from measurements in five (listed by Devreese, arXiv:cond-mat/0004497) and was half of it in CuCl (whose measured phonon we took from memory), and holes, edges of d or f bands and compounds of Pb, Bi or Po weren't tested."}, "notes": ["Masses are in electron masses, at the polar phonons' energy from each band edge, and α is the Fröhlich coupling. The model leaves out short-range forces, which can trap a carrier whatever its α.", "Here k is in the reciprocal vectors of the cell that is given.", "The remaining notes are on the crystal's structure and ground state.", "The gap in r²SCAN is typically 20 to 30% too narrow, by our tests."], "caution": "Some of these results are doubtful; see the notes after them.", "values": {"electron_frohlich_coupling": null, "electron_polaron_binding_meV": null, "electron_polaron_mass_m_e": null, "hole_frohlich_coupling": 6.8, "hole_polaron_binding_meV": null, "hole_polaron_mass_m_e": null, "mean_longitudinal_polar_phonon_meV": 53}, "structure": {"cell": {"a": 7.294, "b": 7.283, "c": 7.281, "alpha": 82.16, "beta": 80.98, "gamma": 81.03}, "sites": [["Ba", "1a", 0, 0, 0], ["Ba", "1a", 0.1111, 0.9918, 0.474], ["Sr", "1a", 0.1237, 0.47, 0.9653], ["Sr", "1a", 0.9845, 0.5264, 0.5078], ["Si", "1a", 0.4462, 0.6519, 0.2044], ["Si", "1a", 0.4553, 0.1535, 0.7071], ["Si", "1a", 0.4552, 0.5555, 0.606], ["Si", "1a", 0.4639, 0.0611, 0.1043], ["Si", "1a", 0.6446, 0.878, 0.4262], ["Si", "1a", 0.656, 0.3803, 0.9258], ["Si", "1a", 0.6578, 0.7761, 0.8298], ["Si", "1a", 0.661, 0.2815, 0.3327], ["O", "1a", 0.2266, 0.668, 0.1828], ["O", "1a", 0.2336, 0.1782, 0.6967], ["O", "1a", 0.2369, 0.6387, 0.6439], ["O", "1a", 0.2502, 0.1606, 0.1336], ["O", "1a", 0.8608, 0.8371, 0.3371], ["O", "1a", 0.8718, 0.3526, 0.8314], ["O", "1a", 0.8796, 0.3053, 0.3195], ["O", "1a", 0.8802, 0.7854, 0.7993], ["N", "1a", 0.493, 0.8643, 0.2671], ["N", "1a", 0.5046, 0.3628, 0.768], ["N", "1a", 0.5114, 0.4837, 0.384], ["N", "1a", 0.5216, 0.9839, 0.8848], ["N", "1a", 0.5946, 0.1, 0.4995], ["N", "1a", 0.5939, 0.5999, 1.0015], ["N", "1a", 0.601, 0.7184, 0.6216], ["N", "1a", 0.6201, 0.2155, 0.1205]], "relaxed_in": "r²SCAN", "starting_structure": "a calculated one from the Alexandria database"}, "ground_state": {"method": "r²SCAN", "program": "dft", "energy_above_hull_meV_per_atom": 2, "magnetic_order": "none"}, "notes_on_the_results": {"notes": ["ε∞ is 3.38 and ε₀ is 10.7, and 1/ε∞ − 1/ε₀, as a mean over directions, is 0.202. The longitudinal polar modes that screen most lie between 16 and 133 meV. One mean stands for them only roughly.", "Electrons, at Γ: the conductivity mass is 0.51, and α uses ⟨√m⟩² = 0.50. Summed over the polar modes, α is 2.51, and with a mean phonon of 53 meV the length √(ħ/2mω) is 12.0 Å. The polaron is bound by 137 meV, and its mass is 0.85. None of these numbers for the electrons counts as a value, since in r²SCAN another valley at the zone-boundary point k = (0.5, 0, 0), or a flat stretch of the band, lies within 0.05 eV of their edge, and the model leaves that out.", "Holes, at Γ: the conductivity mass is 3.2, and α uses ⟨√m⟩² = 3.6. Summed over the polar modes, α is 6.80, and with a mean phonon of 52 meV the length √(ħ/2mω) is 4.5 Å. The polaron is bound by 407 meV, and its mass is 75. With the band's anisotropy, the coupling is taken to add to the polaron's mass as α = 7.61 would in a round band. By direction and band, the masses run from about 1.8 to 9.9 or more, so one mass stands for them only roughly. The polaron's binding and mass count as no value, since so strongly coupled a carrier may well trap itself and hop, which a large polaron's model doesn't describe."]}, "run_times": {"this_property": ["r²SCAN DFPT Γ-point phonons, permittivity and Born charges with their ground state (28 atoms, 36 k-points, further k-points of its own for the field's response): 3.7 min on 16 vCPUs (Intel Xeon).", "r²SCAN single point with band energies, 4 runs (28 atoms, 36 k-points): from 16 s (bands at 7 k-points) to 50 s (bands at 189 k-points) on 16 vCPUs, summing to 1.7 min.", "Together these used 87 vCPU-minutes."]}}